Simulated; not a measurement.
{"formula": "Zr2Al5Si", "space_group": "Pbam", "property": "orbital make-up of the electronic states", "method": {"name": "r²SCAN, with Löwdin's projections of the states", "program": "our DFT code", "known_error": "In our tests on 61 crystals, our DFT code and VASP agreed within 0.05 eV on a centre and 1 point on a share nine times in ten, but another choice of orbitals often changes a share by 10 to 60% of itself, and typically moves a centre by 0.1 eV, or by 0.3 for an early metal's d and 0.7 for a metal's p."}, "notes": ["Our DFT code projects the states on free atoms' orbitals, made orthogonal by Löwdin's method, and our own script averages over energy, so counts and shares are approximate.", "A shell's centre is the mean energy of the middle 80% of its filled states, over all its element's atoms, and its marks are the means around their 10% and 90% points. Its count includes its share of the bonds, so a formally empty shell has one too.", "Energies are from the Fermi level, and states are counted down to −17 eV. A shell may have gaps between its marks, so its centre is a mean and needn't be a level. Weight in a distant band can pull a mark far out, and the centre too.", "Densities of states are of both spins, and are converged to about 5%, except beside narrow peaks and in dips. Those at the Fermi level are averaged over about 0.1 eV, so beside a steep edge they take in its tail.", "The rest of the states lies in shells that aren't named, such as most elements' outer s, or in no orbital, as between the atoms. Most metals' empty p shells aren't projected on, so their neighbours' counts and shares take in part of that weight."], "values": {"filled_shells": {"Zr 4d": {"electrons_per_atom": 3.5, "centre_eV": -2.94, "lower_mark_eV": -6.3, "upper_mark_eV": -0.5}, "Al 3p": {"electrons_per_atom": 2.1, "centre_eV": -4.19, "lower_mark_eV": -8.6, "upper_mark_eV": -1.1}, "Si 3p": {"electrons_per_atom": 2.7, "centre_eV": -4.19, "lower_mark_eV": -7.5, "upper_mark_eV": -1.7}}, "states_at_the_fermi_level_per_eV_per_atom": 0.51, "mean_states_per_eV_per_atom_in_ranges_from_the_fermi_level": {"−1.5 to 0 eV": 0.32, "−0.3 to 0 eV": 0.49, "0 to 0.3 eV": 0.52, "0 to 1.5 eV": 0.53}, "shares_at_the_fermi_level_percent": {"Zr 4d": 41, "Al 3p": 32, "Si 3p": 6, "the rest": 20}, "states_at_the_fermi_level_per_eV_per_atom_of_its_element": {"Zr 4d": 0.84, "Al 3p": 0.26, "Si 3p": 0.25}}, "structure": {"cell": {"a": 5.8, "b": 11.584, "c": 3.997}, "sites": [["Zr", "4g", 0.2302, 0.3803, 0], ["Al", "2b", 0, 0, 0.5], ["Al", "4g", 0.2337, 0.1286, 0], ["Al", "4h", 0.0147, 0.7506, 0.5], ["Si", "2d", 0, 0.5, 0.5]], "relaxed_in": "r²SCAN", "starting_structure": "a calculated one from the Alexandria database"}, "ground_state": {"method": "r²SCAN", "program": "our DFT code", "energy_above_hull_meV_per_atom": 93, "magnetic_order": "none"}, "notes_on_the_results": {"notes": ["Within 1.5 eV of the Fermi level the density of states, per eV and atom and averaged over about 0.1 eV, is highest (0.65) at the upper end of that range. Within 1.5 eV of the Fermi level it is lowest (0.22) at −0.80 eV."]}, "run_times": {"this_property": ["Our DFT code, r²SCAN single point with density of states (16 atoms, 162 k-points, 1,224-point k-mesh for the density of states): 22 s on 16 vCPUs (AMD EPYC)."]}}